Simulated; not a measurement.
{"formula": "Y2Mn2Si2C", "space_group": "C2/m", "property": "relaxed structure and formation energy", "method": {"name": "r²SCAN", "program": "dft", "known_error": "On magnetic metals in our tests, it missed measured formation enthalpies by 0.08 eV per atom and volumes by 2% on average. Its competing phases and elements may have used any of our builds. Put on one zero, their energies agreed within 0.13 meV per atom in nine of ten, but about one magnetic run in fifty ended in another state."}, "notes": ["A learned potential took the relaxation's first steps, and DFT finished it. No distortion of lower symmetry was looked for, except any that an order of spins or orbitals brings, so the crystal may be unstable against one.", "The hull is built from a list of measured and predicted phases of these elements, in the same method. Most of those were relaxed by a learned potential and then loosely by DFT, which in a few left the potential's cell as it was.", "In our tests the cohesive energies of 22 transition metals missed by 0.4 eV per atom on average, and a compound carries its elements' errors in proportion.", "The states at the Fermi level are averaged over about 0.1 eV.", "Our list of phases has no other structure of this formula, so none was compared.", "r²SCAN can give a metal moments that are too large, or that the real one lacks, and can choose the wrong order."], "structure": {"cell": {"a": 10.846, "b": 3.873, "c": 6.971, "beta": 128.1}, "sites": [["Y", "4i", 0.4329, 0, 0.7093], ["Mn", "4i", 0.2021, 0, 0.0863], ["Si", "4i", 0.1413, 0, 0.6808], ["C", "2a", 0, 0, 0]], "relaxed_in": "r²SCAN", "before_relaxation": {"source": "a calculated one from the Open Quantum Materials Database", "space_group": "C2/m", "cell": {"a": 10.615, "b": 3.832, "c": 6.865, "beta": 127.79}, "sites": [["Y", "4i", 0.4324, 0, 0.7034], ["Mn", "4i", 0.201, 0, 0.0856], ["Si", "4i", 0.15, 0, 0.6987], ["C", "2a", 0, 0, 0]]}}, "values": {"formation_energy_eV_per_atom": -0.654, "energy_above_hull_meV_per_atom": 0, "cohesive_energy_eV_per_atom": 5.18, "band_gap_eV": 0.0, "states_at_fermi_level_per_eV_per_atom": 0.46, "unenhanced_sommerfeld_coefficient_mJ_per_K2_per_mol_of_atoms": 1.09, "density_g_per_cm3": 5.13, "volume_Å3_per_atom": 16.46, "magnetic_order": "antiferromagnetic", "kind_of_order_is_decided_in_this_method": true, "net_moment_μB_per_formula_unit": 0.0, "dimensions_of_bonding": 3, "is_polar": false, "nearest_neighbours_Å": {"Mn–C": 1.88, "Mn–Si": 2.42, "Y–C": 2.56}, "neighbours": {"Y": "2 C at 2.56 Å (98° apart), 5 Si (2 at 3.02, 1 at 3.04 and 2 at 3.07 Å), 5 Mn (2 at 3.12, 2 at 3.24 and 1 at 3.28 Å) and 1 Y at 3.36 Å", "Mn": "1 C at 1.88 Å, 3 Si (2 at 2.42 and 1 at 2.47 Å), 2 Mn at 2.80 Å and 5 Y (2 at 3.12, 2 at 3.24 and 1 at 3.28 Å)", "Si": "3 Mn (2 at 2.42 and 1 at 2.47 Å), 1 Si at 2.49 Å and 5 Y (2 at 3.02, 1 at 3.04 and 2 at 3.07 Å)", "C": "2 Mn at 1.88 Å (180° apart) and 4 Y at 2.56 Å [CMn₂Y₄ octahedron, angles 82 to 98°]"}, "lowest_mixture_of_other_formulas": [{"formula": "YMn2SiC", "space_group": "Cmcm", "share_of_atoms": 0.714, "formation_energy_eV_per_atom": -0.505, "structure_is_from": "the Materials Project"}, {"formula": "YSi", "space_group": "Cmcm", "share_of_atoms": 0.286, "formation_energy_eV_per_atom": -0.9, "structure_is_from": "the Materials Project"}], "energy_above_that_mixture_meV_per_atom": -36}, "notes_on_the_results": {"notes": ["The formation energy is relative to hcp Y (ferromagnetic in r²SCAN, unlike the real metal; the moments lower that metal by about 40 meV per Y atom), antiferromagnetic δ-Mn (lower in r²SCAN than its usual form), diamond Si and graphite.", "The relaxed crystal is itself among the listed phases, one from OQMD."]}, "run_times": {"relaxation_and_ground_state": ["The learned potential PET-OMat, first guess at the structure, which DFT may not use (7 atoms): 7 s on 4 vCPUs (AMD EPYC).", "r²SCAN single point, 16 runs (7 atoms): from 8 s (288 k-points, light settings) to 20 s (288 k-points, spin-polarised, light settings) on 4 vCPUs (AMD EPYC), summing to 3.8 min.", "r²SCAN single point, 21 runs (spin-polarised): from 8 s (14 atoms, 180 k-points, light settings) to 19 s (14 atoms, 150 k-points, light settings) on 16 vCPUs (AMD EPYC), summing to 4.4 min.", "r²SCAN relaxation, 5 runs (spin-polarised): from 14 s (7 atoms, 360 k-points, 6 steps) to 37 s (14 atoms, 180 k-points, 13 steps) on 16 vCPUs, summing to 98 s.", "r²SCAN single point with band energies (7 atoms, 756 k-points, bands at 514 k-points, spin-polarised): 25 s on 16 vCPUs (AMD EPYC).", "Together these used 2.0 vCPU-hours."]}}